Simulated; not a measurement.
{"formula": "MgCu7", "space_group": "Fm-3m", "property": "plasma frequency and Fermi velocity", "method": {"name": "r²SCAN", "program": "The DFT code and BoltzTraP2 26.3.1", "known_error": "In our tests on 28 metals, its plasma frequencies missed the measured ones by 13% in the median and were mostly too high, most of all in the magnets Fe and FeSn, at 1.7 and 2.6 times the measured."}, "notes": ["BoltzTraP2 interpolated the bands from 84 irreducible k-points. The sums over the Fermi surface are at 300 K, without spin–orbit coupling. The plasma frequency is Drude's, unscreened. All electrons are taken to have one mean free path λ, which isn't calculated. Correlations that make electrons heavier are left out."], "structure": {"cell": {"a": 7.293}, "sites": [["Mg", "4a", 0, 0, 0], ["Cu", "4b", 0.5, 0.5, 0.5], ["Cu", "24d", 0, 0.25, 0.25]], "relaxed_in": "r²SCAN", "starting_structure": "a calculated one from the Alexandria database"}, "values": {"plasma_frequency_eV": 8.33, "rms_fermi_velocity_1e5_m_per_s": 10.4, "resistivity_times_mean_free_path_1e-16_ohm_m2": 7.69}, "ground_state": {"method": "r²SCAN", "program": "dft", "energy_above_hull_meV_per_atom": 57, "magnetic_order": "none"}, "notes_on_the_results": {"notes": ["On their own k-mesh, these sums have 0.30 states per eV and atom at the Fermi level."]}, "run_times": {"this_property": ["r²SCAN single point with band energies, 2 runs (8 atoms, 8×8×8 k-mesh): 10 s (bands at 35 k-points) and 12 s (bands at 84 k-points) on 4 vCPUs (AMD EPYC).", "r²SCAN single point with band energies (8 atoms, 8×8×8 k-mesh, bands at 320 k-points): 11 s on 16 vCPUs (AMD EPYC).", "BoltzTraP2, band interpolation and Boltzmann transport, 2 runs (8 atoms, 5 bands): 11 s (35 irreducible k-points) and 12 s (84 irreducible k-points) on 4 vCPUs (Intel Xeon).", "Together these used 5.9 vCPU-minutes."]}}